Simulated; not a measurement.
{"formula": "ZnAl2S4", "space_group": "Fd-3m", "property": "point defect", "of": {"defect": "interstitial H"}, "method": {"name": "HSE06 supercell at one k-point, with the atoms held where r²SCAN left them after a search in PBEsol, and corrected for its size", "program": "VASP 6.6.1, with our DFT code for the band gap and the permittivities, and pydefect 0.10.1 for the correction", "known_error": "Hydrogen's levels were 0.09 eV from measured ones on average in eight semiconductors, though in wide gaps it came out deep where a shallow state is also seen."}, "notes": ["Charges from +1 to −1 were calculated, in a supercell of 56 atoms whose images lie 10.0 Å apart. There, at one mean-value k-point, away from Γ, VASP relaxed ten defect structures with PBEsol, and then, with r²SCAN, the best at each charge that the defect held. A relaxation stops, often at its first step in the second functional, once it is predicted to gain under 4 meV more in the first or 8 meV in the second, and that gain is counted. One that runs out of steps may have up to 50 meV left. The size correction (after Kumagai and Oba) uses a static permittivity of 10.6.", "Only its likeliest places were calculated, so a lower one may have been missed. Only the nearest neighbours are listed, so longer bonds may be left out.", "The remaining notes are on the crystal's structure and ground state.", "The gap in r²SCAN is typically 20 to 30% too narrow, by our tests."], "caution": "Some of these results are doubtful; see the notes after them.", "structure": {"origin_choice": 2, "cell": {"a": 10.017}, "sites": [["Zn", "8a", 0.125, 0.125, 0.125], ["Al", "16d", 0.5, 0.5, 0.5], ["S", "32e", 0.2593, 0.2593, 0.2593]], "relaxed_in": "r²SCAN", "starting_structure": "a measured one from the Crystallography Open Database"}, "values": {"host_band_gap_eV": 3.43, "stable_charges": [1, -1], "transition_levels": [{"charges": "+1/-1", "above_valence_band_eV": 2.34, "below_conduction_band_eV": 1.09}]}, "ground_state": {"method": "r²SCAN", "program": "our DFT code", "energy_above_hull_meV_per_atom": 0, "magnetic_order": "none"}, "notes_on_the_results": {"notes": ["VASP then ran HSE06 on four of the defect's structures and on the perfect cell, with the atoms held. Those are the states that were stable in r²SCAN or might become so, and the hybrid hasn't tested any other charge. The valence-band top is the perfect cell's highest level, moved by r²SCAN's step from its k-point to the true top, and the gap of 3.4 eV is HSE06's by our DFT code.", "As the Fermi level rises through the gap, the defect's charge goes from +1 to −1. (+1/−1) lies 2.34 eV above the valence-band top and 1.09 eV below the conduction-band bottom. It takes more than one electron at once (negative U), and there the charge 0 lies 0.58 eV higher.", "Counting from the valence-band top, the study from r²SCAN's energies, in the same gap, has (+1/−1) at 2.31 eV.", "At a charge of +1, it has 1 S at 1.37 Å. At a charge of −1, it has 2 Zn at 1.68 to 1.73 Å.", "HSE06 often makes so wide a gap too narrow, by a few tenths of an eV or, in the widest, by over 2 eV, so levels may lie further from one edge or both than is given, and one just inside the true gap may be missed."]}, "run_times": {"this_property": ["Our DFT code, r²SCAN single point (14 atoms, 4×4×4 k-mesh): 5 s on 4 vCPUs (Intel Xeon).", "Our DFT code, HSE06 single point with band energies (14 atoms, 4×4×4 k-mesh, bands at 1 k-point): 45 s on 16 vCPUs (Intel Xeon).", "Our DFT code, r²SCAN single point with band energies (14 atoms, 4×4×4 k-mesh, bands at 4 k-points): 5 s on 4 vCPUs (Intel Xeon).", "Our DFT code, r²SCAN DFPT Γ-point phonons, permittivity and Born charges with their ground state (14 atoms, 4×4×4 k-mesh, further k-points of its own for the field's response): 23 s on 16 vCPUs (Intel Xeon).", "pydefect, finite-size charge corrections, 20 runs: 2 to 4 s each on 4 vCPUs (AMD EPYC), summing to 54 s.", "Its runs, timed or not, include those on the perfect crystal, and the semilocal search for the defect's structures."]}}